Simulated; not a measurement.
{"formula": "Zr2Ni2Cu", "space_group": "Immm", "property": "plasma frequency and Fermi velocity", "method": {"name": "r²SCAN", "program": "The DFT code and BoltzTraP2 26.3.1", "known_error": "In our tests on 28 metals, its plasma frequencies missed the measured ones by 13% in the median and were mostly too high, most of all in the magnets Fe and FeSn, at 1.7 and 2.6 times the measured."}, "notes": ["BoltzTraP2 interpolated the bands from 476 irreducible k-points. The sums over the Fermi surface are at 300 K, without spin–orbit coupling. The plasma frequency is Drude's, unscreened. All electrons are taken to have one mean free path λ, which isn't calculated. Correlations that make electrons heavier are left out."], "values": {"plasma_frequency_eV": 4.07, "rms_fermi_velocity_1e5_m_per_s": 3.68, "resistivity_times_mean_free_path_1e-16_ohm_m2": 11.7, "lowest_plasma_frequency_eV": 3.12, "highest_plasma_frequency_eV": 5.3, "resistivity_times_mean_free_path_along_best_axis_1e-16_ohm_m2": 7.42, "resistivity_times_mean_free_path_along_worst_axis_1e-16_ohm_m2": 16.9}, "structure": {"cell": {"a": 4.028, "b": 5.099, "c": 7.516}, "sites": [["Zr", "4i", 0, 0, 0.2975], ["Ni", "4g", 0, 0.268, 0], ["Cu", "2b", 0, 0.5, 0.5]], "relaxed_in": "r²SCAN", "starting_structure": "a calculated one from the Alexandria database"}, "ground_state": {"method": "r²SCAN", "program": "dft", "energy_above_hull_meV_per_atom": 40, "magnetic_order": "none"}, "notes_on_the_results": {"notes": ["The plasma frequency is 5.30 eV along a, 3.44 along c and 3.12 along b, with a root mean square of 4.07. On their own k-mesh, these sums have 0.72 states per eV and atom at the Fermi level.", "The resistivity times λ is 7.42 × 10⁻¹⁶ Ω m² along a, 16.2 along c and 16.9 along b, with a harmonic mean of 11.7."]}, "run_times": {"this_property": ["r²SCAN single point with band energies, 3 runs (5 atoms, 576 k-points): from 19 s (bands at 320 k-points) to 35 s (bands at 476 k-points) on 4 vCPUs, summing to 79 s.", "BoltzTraP2, band interpolation and Boltzmann transport, 2 runs (5 atoms, 4 bands): 4 s (152 irreducible k-points) and 5 s (476 irreducible k-points) on 4 vCPUs (AMD EPYC).", "Together these used 5.9 vCPU-minutes."]}}